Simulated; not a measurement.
{"formula": "MgMoTeO6", "space_group": "P2_12_12", "property": "point defect", "of": {"defect": "interstitial H"}, "method": {"name": "r²SCAN+rVV10 supercell at one k-point, searched from several starting structures in PBEsol, corrected for its size, and set against HSE06's band edges", "program": "VASP 6.6.1, with our DFT code for the band edges and the permittivity, our DFT code for the search for higher spins, and pydefect 0.10.1 for the correction", "known_error": "This sort of defect wasn't checked systematically, but donors' levels deeper than 0.1 eV were 0.4 eV from measured ones on average, and anion vacancies' 0.6 eV; formation energies were 0.5 eV off for Schottky and Frenkel pairs, nearly all in halides, and a like calculation of neutral oxygen vacancies was 0.8 eV off."}, "notes": ["Charges from +1 to −1 were calculated, in a supercell of 72 atoms whose images lie 10.3 Å apart. There, at one mean-value k-point, away from Γ, VASP relaxed eleven defect structures with PBEsol, and then, with r²SCAN+rVV10, the best at each charge that the defect held. A relaxation stops, often at its first step in the second functional, once it is predicted to gain under 4 meV more in the first or 8 meV in the second, and that gain is counted. One that runs out of steps may have up to 50 meV left. The size correction (after Kumagai and Oba) uses a static permittivity of 6 to 21 by axis.", "The remaining notes are on the crystal's structure and ground state.", "In a wide-gap oxide of Ti, V, Nb, Ta, Mo or W, the gap in r²SCAN+rVV10 is typically 0 to 15% below the measured edge of absorption, by our tests."], "structure": {"cell": {"a": 5.02, "b": 5.255, "c": 8.816}, "sites": [["Mg", "2a", 0, 0, 0.0317], ["Mo", "2b", 0, 0.5, 0.6889], ["Te", "2b", 0, 0.5, 0.2465], ["O", "4c", 0.1492, 0.2831, 0.5721], ["O", "4c", 0.2233, 0.671, 0.1065], ["O", "4c", 0.2346, 0.1733, 0.2068]], "relaxed_in": "r²SCAN+rVV10", "starting_structure": "a measured one from the Crystallography Open Database"}, "values": {"host_band_gap_eV": 4.19, "stable_charges": [1, 0, -1], "transition_levels": [{"charges": "+1/0", "above_valence_band_eV": 2.78, "below_conduction_band_eV": 1.41}, {"charges": "0/-1", "above_valence_band_eV": 3.9, "below_conduction_band_eV": 0.29}], "formation_energy_with_fermi_level_at_valence_band_top_eV": {"+1": -1.75, "0": 1.03, "-1": 4.93}, "formation_energy_with_fermi_level_in_mid_gap_eV": 0.34, "growth_for_these_energies": {"favours_the_defect": "most", "chemical_potentials_from_elements_at_0_K_eV": {"H": -0.76}, "in_equilibrium_with": ["the phases into which the crystal would decompose, in its place", "elemental Te", "solid TeO₂ from the Materials Project", "solid H₂O from the Materials Project"]}, "unpaired_electrons": {"+1": 0, "0": 1, "-1": 2}, "capture_of_a_carrier": {"charge_before": 0, "captures": "hole", "zero_phonon_line_eV": 2.78, "relaxation_energy_eV": 1.09, "mean_phonon_energy_meV": 73, "huang_rhys_factor": 14.9, "classical_barrier_to_nonradiative_capture_eV": 0.65, "emission_peak_if_radiative_eV": 1.69, "emission_width_at_300_K_eV": 0.71}}, "ground_state": {"method": "r²SCAN+rVV10", "program": "our DFT code", "energy_above_hull_meV_per_atom": 11, "magnetic_order": "none"}, "notes_on_the_results": {"notes": ["Aligned by the mean electrostatic potential, HSE06's valence-band top lies 0.55 eV below r²SCAN+rVV10's, and its conduction-band bottom 0.33 eV above r²SCAN+rVV10's, whose gap is 3.31 eV with the supercell's settings. These values leave out spin–orbit coupling, which narrows the ground state's gap by 0.03 eV. Unless it is said below, a deep level stays put while those edges move, so its depth changes by that edge's shift.", "At a charge of +1, it has 1 O at 1.02 Å. At a charge of 0, with one unpaired electron and 82% of the atoms' spin on one Mo, it has 1 O at 0.98 Å. At a charge of −1, with two unpaired electrons and 80% of the atoms' spin on one Mo, it has 1 O at 0.98 Å.", "These energies put the crystal 11 meV per atom above its competing phases of other formulas, which is within the functional's error, so it is taken as level with them, which narrows the chemical potentials' range or fixes them. From H₂ gas at 1000 K and 1 bar, whatever else that would form, H⁺ costs −1.81 eV with the Fermi level at the valence-band top.", "Where a closed shell's last filled and first empty orbitals lay close in energy and were at least partly localised, our DFT code relaxed it in r²SCAN+rVV10 both without spin and as a triplet. For the charge of −1, where they lay 0.13 eV apart, the triplet was then relaxed in VASP too, and there it lies 0.30 eV lower than the closed shell, and so takes its place. No state with opposed spins and no net moment was sought.", "At a charge of 0 the defect can capture a hole from the valence-band top, which frees 2.78 eV. The atoms then move, by 2.8 amu^½ Å in mass-weighted distance, and give 1.09 eV to phonons, so the emission peaks at 1.69 eV. Of that relaxation, 0.31 eV is the correction for the cell's size, mostly for the ions' polarisation beyond it. The motion and its forces are only those within the cell. By the forces that set off that motion, the phonons' mean energy is 73 meV, and so the Huang–Rhys factor is 15. That makes the band 0.67 eV wide at half its height in the cold, and 0.71 eV at 300 K. The two states' parabolas cross 0.65 eV up, which is the classical barrier to capture without light. Any error in HSE06's gap passes into these energies. Stiff modes rule the phonons' mean energy, so the Huang–Rhys factor is a lower bound. The hole is taken from its band's edge, though by this method it first traps itself in this crystal, by 0.55 eV, which would lower the zero-phonon line by as much. In our tests in GaN, this method's emission peaks were 0.15 to 0.9 eV too low.", "In r²SCAN+rVV10 the lowest state at a charge of −1 came from the proton's own structure, and lies 0.61 eV below the best from the other starting structures. From +1 to that state the H stays bonded to O, and the highest filled orbital then has its largest share, 57%, on one Mo.", "H is bonded at −1 as it is at +1, so it isn't a hydride there, and the two electrons are on the host.", "H₂ and O₂ are taken as no richer than at 1000 K and 1 bar, and all else is at 0 K. Steam and hydrogen's other gaseous compounds are counted only as solids at 0 K, so in a crystal that hydrogen reduces easily the true formation energy is higher. With the Fermi level less than 1.75 eV above the valence-band top its energy is below zero, so it would form until it had pushed the Fermi level back.", "The level (0/−1) lies inside r²SCAN's own conduction band, and would leave the gap if it moved with that edge to HSE06's. By this method, the last electron at a charge of −1 is bound hardly more deeply, if at all, than one that traps itself in the perfect crystal, which gains 0.62 eV with its self-interaction avoided. So it may belong or pass to the host, and that charge may not be stable. Each charge's spin was chosen at a k-point that splits degenerate levels, and in PBEsol unless another came close there or a triplet was run as above, so a higher one may be the true one. Only its likeliest places were calculated, so a lower one may have been missed. Only the nearest neighbours are listed, so longer bonds may be left out. In such a compound of Mo, HSE06's gap may be too wide as well as too narrow, and the levels' depths err with it. The edges' error also passes into the formation energies of charged states, and of those with a shallow or localised carrier."]}, "run_times": {"this_property": ["Our DFT code, r²SCAN single point, 2 runs (18 atoms): 19 s (48 k-points) and 27 s (150 k-points) on 4 vCPUs (AMD EPYC).", "Our DFT code, r²SCAN single point with band energies (18 atoms, 48 k-points, bands at 72 k-points): 12 s on 16 vCPUs (AMD EPYC).", "Our DFT code, r²SCAN single point with band energies, 3 runs (18 atoms): from 19 s (48 k-points, bands at 27 k-points) to 22 s (72 k-points, bands at 4 k-points) on 4 vCPUs (AMD EPYC), summing to 63 s.", "Our DFT code, HSE06 single point with band energies (18 atoms, 24 k-points, bands at 6 k-points): 81 s on 16 vCPUs (AMD EPYC).", "Our DFT code, r²SCAN DFPT Γ-point phonons, permittivity and Born charges with their ground state (18 atoms, 48 k-points, further k-points of its own for the field's response): 58 s on 16 vCPUs (AMD EPYC).", "pydefect, finite-size charge corrections, 16 runs: 2 to 3 s each on 4 vCPUs (AMD EPYC), summing to 36 s.", "Our DFT code, r²SCAN+rVV10 relaxation of a supercell's atoms, to compare its spins, 2 runs (73 atoms, 1 k-point): 2.9 min (3 steps) and 11 min (spin-polarised, 7 steps) on 4 vCPUs (Intel Xeon).", "Its runs, timed or not, include those on the perfect crystal, and any on an element, but not those behind its hull of competing phases."]}}